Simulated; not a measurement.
{"formula": "Ti2CdC", "space_group": "P6_3/mmc", "property": "plasma frequency and Fermi velocity", "method": {"name": "r²SCAN", "program": "The DFT code and BoltzTraP2 26.3.1", "known_error": "In our tests on 28 metals, its plasma frequencies missed the measured ones by 13% in the median and were mostly too high, most of all in the magnets Fe and FeSn, at 1.7 and 2.6 times the measured."}, "notes": ["BoltzTraP2 interpolated the bands from 845 irreducible k-points. The sums over the Fermi surface are at 300 K, without spin–orbit coupling. The plasma frequency is Drude's, unscreened. All electrons are taken to have one mean free path λ, which isn't calculated. Correlations that make electrons heavier are left out.", "The remaining notes are on the crystal's structure and ground state.", "A real form can lie above another if it is made at high pressure or temperature. DFT can also misrank two forms, as r²SCAN puts rutile above anatase, and hcp Co above bcc."], "structure": {"cell": {"a": 3.087, "c": 14.459}, "sites": [["Ti", "4f", "1/3", "2/3", 0.578], ["Cd", "2c", "1/3", "2/3", 0.25], ["C", "2a", 0, 0, 0]], "relaxed_in": "r²SCAN", "starting_structure": "a calculated one from the Materials Project"}, "values": {"plasma_frequency_eV": 4.16, "rms_fermi_velocity_1e5_m_per_s": 4.77, "resistivity_times_mean_free_path_1e-16_ohm_m2": 14.5, "lowest_plasma_frequency_eV": 1.79, "highest_plasma_frequency_eV": 4.94, "resistivity_times_mean_free_path_along_best_axis_1e-16_ohm_m2": 10.4, "resistivity_times_mean_free_path_along_worst_axis_1e-16_ohm_m2": 68.4}, "ground_state": {"method": "r²SCAN", "program": "dft", "energy_above_hull_meV_per_atom": 14, "magnetic_order": "none"}, "notes_on_the_results": {"notes": ["The plasma frequency is 4.94 eV in the ab plane and 1.79 along c, with a root mean square of 4.16. On their own k-mesh, these sums have 0.43 states per eV and atom at the Fermi level.", "The resistivity times λ is 10.4 × 10⁻¹⁶ Ω m² in the ab plane and 68.4 along c, with a harmonic mean of 14.5.", "The remaining notes are on the crystal's structure and ground state.", "The crystal lies 14 meV per atom above another structure of this formula, one from Alexandria in space group R-3m."]}, "run_times": {"this_property": ["r²SCAN single point with band energies, 2 runs (8 atoms, 507 k-points): 13 s (bands at 144 k-points) and 15 s (bands at 81 k-points) on 4 vCPUs (AMD EPYC).", "r²SCAN single point with band energies, 5 runs (8 atoms, 507 k-points): from 8 s (bands at 320 k-points) to 17 s (bands at 364 k-points) on 16 vCPUs (AMD EPYC), summing to 59 s.", "BoltzTraP2, band interpolation and Boltzmann transport, 4 runs (8 atoms): from 6 s (6 bands, 81 irreducible k-points) to 12 s (6 bands, 845 irreducible k-points) on 4 vCPUs (AMD EPYC), summing to 30 s.", "Together these used 20 vCPU-minutes."]}}